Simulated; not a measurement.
{"formula": "Ca4Ag3Ge", "space_group": "R-3m", "property": "relaxed structure and formation energy", "method": {"name": "r²SCAN", "program": "dft", "known_error": "On alloys and other crystals with few anions or none in our tests, it missed measured formation enthalpies by 0.05 eV per atom and volumes by 1.5% on average. Its competing phases and elements may have used any of our builds. Put on one zero, their energies agreed within 0.13 meV per atom in nine of ten, but about one magnetic run in fifty ended in another state."}, "notes": ["A learned potential took the relaxation's first steps, and DFT finished it. No distortion of lower symmetry was looked for, except any that an order of spins or orbitals brings, so the crystal may be unstable against one.", "The hull is built from a list of measured and predicted phases of these elements, in the same method. Most of those were relaxed by a learned potential and then loosely by DFT, which in a few left the potential's cell as it was.", "In our tests the cohesive energies of 22 transition metals missed by 0.4 eV per atom on average, and a compound carries its elements' errors in proportion.", "The states at the Fermi level are averaged over about 0.1 eV.", "A label such as Ca1 counts that element's sites, in the structure's order.", "The formation energy is relative to fcc Ca, fcc Ag and diamond Ge.", "Our list of phases has no other structure of this formula, so none was compared."], "structure": {"cell": {"a": 5.151, "c": 25.637}, "sites": [["Ca", "6c", 0, 0, 0.1277], ["Ca", "6c", 0, 0, 0.378], ["Ag", "3a", 0, 0, 0], ["Ag", "6c", 0, 0, 0.2549], ["Ge", "3b", 0, 0, 0.5]], "relaxed_in": "r²SCAN", "before_relaxation": {"source": "a calculated one from the Alexandria database", "space_group": "R-3m", "cell": {"a": 5.2, "c": 25.718}, "sites": [["Ca", "6c", 0, 0, 0.1275], ["Ca", "6c", 0, 0, 0.3779], ["Ag", "3a", 0, 0, 0], ["Ag", "6c", 0, 0, 0.2539], ["Ge", "3b", 0, 0, 0.5]]}}, "values": {"formation_energy_eV_per_atom": -0.413, "energy_above_hull_meV_per_atom": 39, "cohesive_energy_eV_per_atom": 3.02, "band_gap_eV": 0.0, "states_at_fermi_level_per_eV_per_atom": 0.44, "unenhanced_sommerfeld_coefficient_mJ_per_K2_per_mol_of_atoms": 1.03, "density_g_per_cm3": 4.71, "volume_Å3_per_atom": 24.55, "magnetic_order": "none", "dimensions_of_bonding": 3, "is_polar": false, "nearest_neighbours_Å": {"Ca–Ag": 3.1, "Ca–Ge": 3.13}, "neighbours": {"Ca1": "3 Ge at 3.14 Å, 5 Ag (3 at 3.23, 1 at 3.26 and 1 at 3.27 Å) and 6 Ca (3 at 3.58 and 3 at 3.66 Å)", "Ca2": "7 Ag (3 at 3.10, 1 at 3.15 and 3 at 3.19 Å), 1 Ge at 3.13 Å and 6 Ca (3 at 3.66 and 3 at 3.75 Å)", "Ag1": "8 Ca (6 at 3.19 and 2 at 3.27 Å) and 6 Ag at 3.59 Å", "Ag2": "8 Ca at 3.10 to 3.26 Å and 3 Ag at 3.59 Å", "Ge": "8 Ca (2 at 3.13 and 6 at 3.14 Å) [cube]"}, "shortest_distances_of_other_pairs_Å": {"Ag–Ge": 3.74}, "lowest_mixture_of_other_formulas": [{"formula": "CaAg2", "space_group": "Imma", "share_of_atoms": 0.375, "formation_energy_eV_per_atom": -0.28, "structure_is_from": "the Materials Project"}, {"formula": "Ca2Ge", "space_group": "Pnma", "share_of_atoms": 0.375, "formation_energy_eV_per_atom": -0.723, "structure_is_from": "the Materials Project"}, {"formula": "CaAg", "space_group": "Cmcm", "share_of_atoms": 0.25, "formation_energy_eV_per_atom": -0.306, "structure_is_from": "the Materials Project"}], "energy_above_that_mixture_meV_per_atom": 39}, "notes_on_the_results": {"notes": ["The relaxed crystal is itself among the listed phases, one from Alexandria.", "No lower state came from starting with parallel or opposed spins."]}, "run_times": {"relaxation_and_ground_state": ["The learned potential PET-MAD, first guess at the structure, which DFT may not use (8 atoms): 11 s on 4 vCPUs (AMD EPYC).", "r²SCAN single point, 8 runs (8 atoms): from 8 s (200 k-points, light settings) to 16 s (196 k-points, spin-polarised, light settings) on 4 vCPUs (AMD EPYC), summing to 96 s.", "r²SCAN single point, 4 runs (16 atoms, spin-polarised, light settings): from 6 s (98 k-points) to 10 s (100 k-points) on 16 vCPUs, summing to 33 s.", "r²SCAN relaxation (8 atoms, 196 k-points, 4 steps): 15 s on 4 vCPUs (AMD EPYC).", "r²SCAN single point with band energies (8 atoms, 256 k-points, bands at 150 k-points): 12 s on 16 vCPUs (AMD EPYC).", "Together these used 20 vCPU-minutes."]}}